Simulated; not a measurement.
{"formula": "Ba2Pt4Sn3Ge", "space_group": "P-4m2", "property": "Mössbauer parameters", "of": {"nucleus": "119Sn"}, "method": {"name": "r²SCAN", "program": "dft", "known_error": "In our tests its isomer shifts missed 27 measured ones by 0.12 mm/s on average, and its splittings were typically a quarter off, and too large for tin(II)."}, "notes": ["The parameters are for atoms at rest. Velocities are for the γ ray of 23.87 keV. The splitting has the sign of eQVzz, for the excited level's tabulated quadrupole moment Q of −132 mb (Stone, IAEA, INDC(NDS)-0833, 2021). A site's number counts its element's sites in the structure's order.", "The isomer shift is against CaSnO₃ or SnO₂, from the density at the nucleus by a straight line that is fitted to the measured shifts of 27 sites. How well it ranks similar crystals hasn't been tested.", "Spin–orbit coupling is left out, which can move the gradients at and beside Pt and Sn. In our tests it moved some heavy elements' by next to nothing, and Bi's in Bi₂Se₃ by over half."], "structure": {"cell": {"a": 4.718, "c": 10.574}, "sites": [["Ba", "2g", 0, 0.5, 0.2534], ["Pt", "1a", 0, 0, 0], ["Pt", "1b", 0.5, 0.5, 0], ["Pt", "2g", 0, 0.5, 0.6164], ["Sn", "1c", 0.5, 0.5, 0.5], ["Sn", "2g", 0, 0.5, 0.8765], ["Ge", "1d", 0, 0, 0.5]], "relaxed_in": "r²SCAN", "starting_structure": "a calculated one from the Alexandria database"}, "values": {"sites": {"Sn1": {"isomer_shift_mm_per_s": 1.84, "quadrupole_splitting_mm_per_s": 0.91, "Vzz_1e21_V_per_m2": -11.0, "asymmetry": 0, "Vzz_axis": "along c"}, "Sn2": {"isomer_shift_mm_per_s": 1.8, "quadrupole_splitting_mm_per_s": 0.13, "Vzz_1e21_V_per_m2": -1.62, "asymmetry": 0.1, "Vzz_axis": "along c (towards a neighbouring Pt)"}}, "mean_isomer_shift_mm_per_s": 1.81}, "ground_state": {"method": "r²SCAN", "program": "dft", "energy_above_hull_meV_per_atom": 42, "magnetic_order": "none"}, "notes_on_the_results": {"notes": ["By Löwdin's projections, Sn1's valence shell holds 1.38 s and 2.61 p electrons, of which the p orbital along the axis of Vzz holds 0.98 electrons, and the two across it 0.82 each on average; Sn2's valence shell holds 1.41 s and 2.69 p electrons, of which the p orbital along the axis of Vzz holds 0.92 electrons, and the two across it 0.89 each on average. These counts move charge from anions to cations, so they compare only between sites with like neighbours, and to about 0.03 electron. In our tests an imbalance of under 0.2 electron followed the gradient poorly. In a few test crystals an s electron was worth about +3.6 mm/s of shift, and a p electron −0.4."]}, "run_times": {"this_property": ["r²SCAN single point with electric field gradients (10 atoms, 1,620 k-points): 31 s on 16 vCPUs (AMD EPYC).", "r²SCAN single point with electric field gradients (10 atoms, 768 k-points): 58 s on 4 vCPUs (AMD EPYC).", "r²SCAN single point (10 atoms, 384 k-points): 50 s on 4 vCPUs (AMD EPYC).", "Together these used 15 vCPU-minutes."]}}